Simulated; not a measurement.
{"formula": "CsP7", "space_group": "Pbcm", "property": "phonon spectrum", "method": {"name": "harmonic phonons by finite displacements in r²SCAN+rVV10", "program": "The DFT code for the forces and phonopy 4.13 for the interpolation, with our own scripts for the force constants and sums", "known_error": "In our tests of r²SCAN on insulators without moments, the highest optical frequency at Γ, without any longitudinal shift, was typically 1.3% from the measured one (91 crystals) and the entropy at 298 K 1.2% (62), with nine in ten within about 6 and 4%, but one soft polar mode was 30% too low."}, "notes": ["The force constants are from frozen waves at 8 distinct wavevectors, on a superlattice that is at least 18 Å across.", "The LO–TO splitting is from Born charges and ε∞ found by perturbation theory with r²SCAN.", "The sums over the modes are given whether or not the crystal survives to each temperature, and leave out anharmonicity and thermal expansion.", "An instability between the calculated wavevectors could be missed, as could a weak one to a uniform strain.", "The Debye temperature is that of a Debye spectrum with the same mean frequency, and can lie far from the usual one, which rests on the sound waves.", "The dispersion's lines are in the reciprocal axes of the conventional cell, and run from Γ up to the wave that doubles the primitive cell. A point with * is interpolated, which is least sure for the lowest branches, and can make a real mode imaginary. At ζ = 0 the longitudinal modes have their shift for that direction. Only the lowest and the highest modes are listed, and … stands for the rest.", "Wavevectors q are in the reciprocal axes of the conventional cell.", "The remaining notes are on the crystal's structure and ground state.", "The gap in r²SCAN+rVV10 is typically 20 to 30% too narrow, by our tests."], "values": {"has_imaginary_modes": false, "highest_frequency_cm-1": 488, "optical_frequencies_at_gamma_cm-1": [27, 28, 35, 35, 38, 48, 49, 53, 53, 56, 56, 56, 58, 60, 64, 75, 76, 79, 82, 84, 86, 87, 87, 92, 93, 97, 101, 105, 106, 111, 115, 161, 162, 191, 194, 215, 218, 218, 219, 233, 236, 257, 259, 272, 278, 279, 285, 296, 302, 303, 305, 311, 311, 315, 315, 317, 317, 346, 348, 351, 351, 374, 375, 387, 388, 400, 400, 406, 406, 412, 412, 418, 420, 425, 425, 436, 437, 439, 441, 443, 443, 459, 460, 464, 465, 469, 470, 475, 476, 481, 481, 487, 488], "frequencies_at_zone_boundary_cm-1": {"q = (1/2, 0, 0)": [19, 20, 25, 33, 38, 40, 43, 45, 49, 50, 51, 54, 54, 55, 56, 57, 58, 61, 64, 69, 77, 78, 81, 89, 90, 92, 95, 96, 97, 98, 104, 108, 109, 115, 161, 162, 192, 193, 216, 217, 217, 220, 234, 235, 258, 258, 274, 277, 281, 282, 300, 302, 304, 306, 307, 307, 315, 315, 317, 317, 346, 347, 350, 351, 374, 375, 388, 388, 400, 400, 406, 406, 411, 413, 419, 420, 425, 426, 437, 437, 439, 441, 443, 443, 459, 460, 465, 465, 469, 470, 475, 476, 481, 481, 487, 488], "q = (0, 1/2, 0)": [19, 19, 31, 31, 37, 37, 39, 39, 46, 46, 55, 55, 57, 57, 58, 58, 62, 62, 64, 64, 78, 78, 88, 88, 89, 89, 93, 93, 97, 97, 109, 109, 112, 112, 162, 162, 192, 192, 217, 217, 219, 219, 234, 234, 258, 258, 275, 275, 282, 282, 301, 301, 305, 305, 307, 307, 315, 315, 317, 317, 346, 346, 351, 351, 374, 374, 388, 388, 400, 400, 406, 406, 412, 412, 419, 419, 425, 425, 437, 437, 440, 440, 443, 443, 460, 460, 465, 465, 470, 470, 475, 475, 482, 482, 487, 487], "q = (0, 0, 1/2)": [30, 30, 33, 33, 40, 40, 43, 43, 43, 43, 52, 52, 54, 54, 56, 56, 67, 67, 70, 70, 73, 73, 77, 77, 93, 93, 100, 100, 118, 118, 120, 120, 132, 132, 133, 133, 206, 206, 209, 209, 222, 222, 222, 222, 261, 261, 266, 266, 288, 288, 297, 297, 302, 302, 309, 309, 317, 317, 317, 317, 348, 348, 349, 349, 384, 384, 385, 385, 403, 403, 403, 403, 412, 412, 413, 413, 434, 434, 435, 435, 438, 438, 439, 439, 462, 462, 463, 463, 472, 472, 472, 472, 484, 484, 484, 484], "q = (1/2, 0, 1/2)": [31, 31, 36, 36, 38, 38, 42, 42, 51, 51, 56, 56, 57, 57, 58, 58, 65, 65, 67, 67, 70, 70, 73, 73, 95, 95, 96, 96, 116, 116, 122, 122, 132, 132, 132, 132, 206, 206, 208, 208, 222, 222, 222, 222, 262, 262, 264, 264, 292, 292, 293, 293, 304, 304, 306, 306, 317, 317, 317, 317, 348, 348, 349, 349, 384, 384, 385, 385, 402, 402, 403, 403, 412, 412, 413, 413, 435, 435, 435, 435, 438, 438, 439, 439, 462, 462, 463, 463, 471, 471, 472, 472, 484, 484, 484, 484], "q = (1/2, 1/2, 0)": [34, 34, 38, 38, 40, 40, 44, 44, 48, 48, 50, 50, 54, 54, 56, 56, 59, 59, 65, 65, 67, 67, 89, 89, 91, 91, 95, 95, 98, 98, 109, 109, 112, 112, 162, 162, 192, 192, 217, 217, 219, 219, 234, 234, 258, 258, 276, 276, 282, 282, 302, 302, 306, 306, 309, 309, 315, 315, 317, 317, 347, 347, 351, 351, 374, 374, 388, 388, 400, 400, 406, 406, 413, 413, 419, 419, 425, 425, 437, 437, 440, 440, 443, 443, 460, 460, 465, 465, 470, 470, 475, 475, 482, 482, 487, 487], "q = (0, 1/2, 1/2)": [34, 34, 34, 34, 42, 42, 42, 42, 43, 43, 43, 43, 58, 58, 58, 58, 69, 69, 69, 69, 76, 76, 76, 76, 97, 97, 97, 97, 118, 118, 118, 118, 132, 132, 132, 132, 207, 207, 207, 207, 222, 222, 222, 222, 263, 263, 263, 263, 292, 292, 292, 292, 305, 305, 305, 305, 317, 317, 317, 317, 349, 349, 349, 349, 384, 384, 384, 384, 403, 403, 403, 403, 412, 412, 412, 412, 435, 435, 435, 435, 438, 438, 438, 438, 463, 463, 463, 463, 472, 472, 472, 472, 484, 484, 484, 484], "q = (1/2, 1/2, 1/2)": [35, 35, 35, 35, 42, 42, 42, 42, 51, 51, 51, 51, 58, 58, 58, 58, 62, 62, 62, 62, 76, 76, 76, 76, 96, 96, 96, 96, 118, 118, 118, 118, 132, 132, 132, 132, 207, 207, 207, 207, 222, 222, 222, 222, 263, 263, 263, 263, 293, 293, 293, 293, 305, 305, 305, 305, 317, 317, 317, 317, 349, 349, 349, 349, 384, 384, 384, 384, 403, 403, 403, 403, 412, 412, 412, 412, 435, 435, 435, 435, 438, 438, 438, 438, 462, 462, 462, 462, 472, 472, 472, 472, 484, 484, 484, 484]}, "dispersion_cm-1": {"(ζ, 0, 0)": {"ζ = 0": [0, 0, 0, 27, 28, 35, 35, 38, 48, 49, 53, 53, 55, 56, 56, 58, 60, 64, "…", 476, 481, 481, 487, 488], "ζ = 1/4*": [11, 16, 25, 30, 35, 36, 39, 40, 46, 48, 52, 52, 53, 55, 55, "…", 476, 481, 481, 487, 488], "ζ = 1/2": [19, 20, 25, 33, 38, 39, 43, 45, 49, 50, 51, 54, 54, 55, 56, "…", 476, 481, 481, 487, 488]}, "(0, ζ, 0)": {"ζ = 0": [0, 0, 0, 27, 30, 35, 35, 38, 48, 49, 53, 53, 55, 56, 56, 59, 60, 64, "…", 476, 481, 482, 487, 488], "ζ = 1/4*": [11, 18, 25, 29, 32, 34, 38, 40, 48, 49, 51, 52, 53, 56, 57, "…", 475, 482, 483, 487, 487], "ζ = 1/2": [19, 19, 31, 31, 37, 37, 39, 39, 46, 46, 55, 55, 57, 57, 58, 58, 62, 62, 64, 64, 78, 78, 88, 88, 89, 89, 93, 93, 97, 97, "…", 465, 465, 470, 470, 475, 475, 482, 482, 487, 487]}, "(0, 0, ζ)": {"ζ = 0": [0, 0, 0, 27, 28, 35, 35, 40, 48, 49, 53, 53, 55, 56, 56, 58, 60, 64, "…", 476, 481, 481, 487, 488], "ζ = 1/4*": [16, 17, 29, 32, 33, 36, 39, 41, 50, 52, 53, 53, 55, 55, 55, "…", 474, 482, 482, 486, 486], "ζ = 1/2": [30, 30, 33, 33, 40, 40, 43, 43, 43, 43, 52, 52, 54, 54, 56, 56, 67, 67, 70, 70, 73, 73, 77, 77, 93, 93, 100, 100, 118, 118, "…", 463, 463, 472, 472, 472, 472, 484, 484, 484, 484]}}, "density_of_states": {"bin_width_cm-1": 25, "percent_of_modes": [1, 9, 12, 8, 5, 1, 1, 1, 5, 2, 4, 4, 9, 3, 2, 4, 9, 8, 8, 5]}, "mean_frequency_cm-1": 255, "mean_frequency_by_element_cm-1": {"Cs": 54, "P": 283}, "debye_temperature_of_the_mean_frequency_K": 488, "widest_gap_cm-1": 29, "branch_groups": [{"branches": 36, "range_cm-1": [0, 162], "kinetic_energy_percent": {"P": 67, "Cs": 33}}, {"branches": 8, "range_cm-1": [191, 236], "kinetic_energy_percent": {"P": 100}}, {"branches": 16, "range_cm-1": [257, 317], "kinetic_energy_percent": {"P": 100}}, {"branches": 4, "range_cm-1": [346, 351], "kinetic_energy_percent": {"P": 100}}, {"branches": 4, "range_cm-1": [373, 388], "kinetic_energy_percent": {"P": 100}}, {"branches": 16, "range_cm-1": [400, 443], "kinetic_energy_percent": {"P": 100}}, {"branches": 12, "range_cm-1": [459, 488], "kinetic_energy_percent": {"P": 100}}], "zero_point_energy_meV_per_atom": 47.3, "vibrational_free_energy_meV_per_atom": {"50 K": 46, "100 K": 42, "200 K": 25, "298 K": -1, "600 K": -121, "1000 K": -337}, "vibrational_entropy_J_per_K_mol_atoms": {"50 K": 5.1, "100 K": 11.2, "200 K": 21.5, "298 K": 29.4, "600 K": 45.4, "1000 K": 57.8}, "isochoric_heat_capacity_J_per_K_mol_atoms": {"50 K": 6.7, "100 K": 11.4, "200 K": 18.2, "298 K": 21.3, "600 K": 23.9, "1000 K": 24.6}, "isochoric_specific_heat_at_298_K_J_per_g_K": 0.487, "mean_on_site_force_constant_N_per_m": {"Cs": 27, "P": 186}, "rms_displacement_along_one_axis_at_298_K_Å": {"Cs": 0.17, "P": 0.149}, "rms_displacement_along_one_axis_at_0_K_Å": {"Cs": 0.052, "P": 0.059}, "rms_displacement_by_axis_at_298_K_Å": {"Cs": {"a": 0.158, "b": 0.186, "c": 0.165}, "P": {"a": 0.159, "b": 0.162, "c": 0.121}}}, "structure": {"cell": {"a": 9.086, "b": 9.469, "c": 9.708}, "sites": [["Cs", "4c", 0.2132, 0.25, 0], ["P", "4d", 0.0836, 0.686, 0.25], ["P", "4d", 0.2516, 0.5283, 0.25], ["P", "4d", 0.4419, 0.6624, 0.25], ["P", "8e", 0.1646, 0.6242, 0.6348], ["P", "8e", 0.3964, 0.6772, 0.5898]], "relaxed_in": "r²SCAN+rVV10", "starting_structure": "a calculated one from the Materials Project"}, "ground_state": {"method": "r²SCAN+rVV10", "program": "dft", "energy_above_hull_meV_per_atom": 0, "magnetic_order": "none"}, "notes_on_the_results": {"notes": ["The optical frequencies at Γ are without the shift of the longitudinal modes, which takes none above the highest.", "The zone's boundary is listed only where a wave doubles the cell. The softest mode there has 81% of its kinetic energy on P and 19% on Cs, and moves the atoms mostly along b. P moves furthest."]}, "run_times": {"this_property": ["r²SCAN+rVV10 single point, 119 runs: from 14 s (32 atoms, 32 k-points) to 52 s (64 atoms, 16 k-points) on 16 vCPUs, summing to 58 min.", "r²SCAN DFPT permittivity and Born charges with their ground state (32 atoms, 36 k-points, further k-points of its own for the field's response): 74 s on 16 vCPUs (AMD EPYC).", "phonopy, phonon spectrum and thermal properties from given force constants (32 atoms): 5 s on 4 vCPUs (AMD EPYC).", "phonopy, phonon density of states from given force constants (32 atoms): 2 s on 4 vCPUs (AMD EPYC).", "phonopy, phonon dispersion from given force constants (32 atoms): 2 s on 4 vCPUs (AMD EPYC).", "Together these used 16 vCPU-hours."]}}